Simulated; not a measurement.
{"formula": "Bi2MgPdO6", "space_group": "P2_1/c", "property": "lattice thermal conductivity", "of": {"temperature_K": 300}, "method": {"name": "the phonons' Boltzmann equation with three-phonon, four-phonon and isotope scattering, and wave-like tunnelling between branches, on forces from r²SCAN", "program": "The DFT code, phono3py 4.13 and FourPhonon 1.3, with our own scripts for the force constants", "known_error": "In our test of r²SCAN near 300 K on 44 crystals that are bonded in three dimensions, it lay typically 13% above single crystals' measured values and 50% above polycrystals', and one in ten was off by a factor of 2."}, "notes": ["The crystal is taken as perfectly ordered, and any mixing of its elements on one kind of site, as in a solid solution, would usually lower the conductivity, and greatly if their masses differ widely.", "The conductivity is a mean over directions, for the perfect lattice as it is at 0 K, whether or not that survives to this temperature.", "The force constants were fitted to the forces in 70 randomly displaced supercells, with Born charges found by perturbation theory with r²SCAN.", "The strongest bonds set the cubic forces' share, which says little of a loosely held atom.", "The carriers' medians are weighted by the heat that each mode carries, and that of the free path needn't be the product of the other two. These medians follow whichever modes still carry the heat, so more scattering can raise them.", "Branches are counted from the lowest at each wavevector.", "The phonons' mesh has 315 wavevectors, and a listed mode's share of the heat is that of all its equivalent wavevectors together. The modes nearest Γ also stand for the longer waves that the mesh misses, so their shares, and those of the lowest frequencies, depend on the mesh.", "Tunnelling between branches is in the conductivity, and is left out of the shares of the heat and of the medians.", "Wavevectors q are in the reciprocal axes of the conventional cell.", "The vibrations are calculated without spin–orbit coupling, which can shift them with such heavy atoms.", "The remaining notes are on the crystal's structure and ground state.", "In our tests on compounds of Rh, Ir, Pd, Pt or Au with oxygen or a halogen, the gap in r²SCAN was typically 30 to 50% narrower than HSE06's, which may itself be too wide."], "values": {"conductivity_W_per_m_K": 3.4, "conductivity_by_axis_W_per_m_K": {"a": 4.1, "b": 3.0, "c": 3.7}, "principal_conductivities_W_per_m_K": [3.0, 3.3, 4.1], "isotopically_pure_conductivity_W_per_m_K": 3.4, "conductivity_in_100_nm_grains_W_per_m_K": 2.4, "conductivity_by_axis_within_one_100_nm_grain_W_per_m_K": {"a": 2.9, "b": 2.1, "c": 2.4}, "frequency_below_which_heat_is_carried_in_100_nm_grains_cm-1": {"50%": 51, "90%": 219}, "percent_of_heat_by_the_lowest_three_branches_in_100_nm_grains": 67, "lattice_thermal_diffusivity_mm2_per_s": 1.3, "isochoric_heat_capacity_MJ_per_m3_K": 2.7, "heat_carriers": {"median_free_path_nm": 44, "median_speed_km_per_s": 2.3, "median_lifetime_ps": 17, "percent_of_heat_capacity_that_carries_half_the_heat": 0.52}, "frequency_below_which_heat_is_carried_cm-1": {"50%": 41, "90%": 155}, "percent_of_heat_by_frequency_cm-1": {"0 to 50": 63, "50 to 100": 22, "100 to 150": 4, "150 to 200": 3, "200 to 250": 2, "250 to 300": 1, "over 300": 4}, "percent_of_heat_by_branch": {"1": 32, "2": 35, "3": 11, "4": 2, "5": 1, "6": 1, "7 to 60": 17}, "modes_that_carry_the_most_heat": [{"branch": 2, "at": "q = (1/9, 0, 0)", "equivalent_wavevectors": 2, "frequency_cm-1": 22, "speed_km_per_s": 2.8, "lifetime_ps": 79, "percent_of_heat": 3.8}, {"branch": 1, "at": "q = (0, 0, 1/5)", "equivalent_wavevectors": 2, "frequency_cm-1": 24, "speed_km_per_s": 2.8, "lifetime_ps": 68, "percent_of_heat": 3.4}, {"branch": 1, "at": "q = (1/9, 0, −1/5)", "equivalent_wavevectors": 2, "frequency_cm-1": 20, "speed_km_per_s": 2.5, "lifetime_ps": 81, "percent_of_heat": 3.1}, {"branch": 2, "at": "q = (0, 1/7, 0)", "equivalent_wavevectors": 2, "frequency_cm-1": 24, "speed_km_per_s": 2.7, "lifetime_ps": 61, "percent_of_heat": 3.1}, {"branch": 2, "at": "q = (0, 0, 1/5)", "equivalent_wavevectors": 2, "frequency_cm-1": 25, "speed_km_per_s": 2.8, "lifetime_ps": 58, "percent_of_heat": 2.9}, {"branch": 1, "at": "q = (1/9, 1/7, −1/5)", "equivalent_wavevectors": 4, "frequency_cm-1": 27, "speed_km_per_s": 2.4, "lifetime_ps": 41, "percent_of_heat": 2.7}, {"branch": 1, "at": "q = (1/9, 1/7, 0)", "equivalent_wavevectors": 4, "frequency_cm-1": 28, "speed_km_per_s": 2.3, "lifetime_ps": 43, "percent_of_heat": 2.6}, {"branch": 2, "at": "q = (1/9, 1/7, 0)", "equivalent_wavevectors": 4, "frequency_cm-1": 31, "speed_km_per_s": 2.5, "lifetime_ps": 36, "percent_of_heat": 2.6}], "heat_capacity_weighted_anharmonic_linewidth_percent_of_frequency": 3.3, "cubic_forces_at_classical_thermal_displacements_percent_of_harmonic": 15, "four_phonon_percent_of_heat_carrying_phonons_scattering": 6, "tunnelling_percent_of_conductivity": 13}, "structure": {"cell": {"a": 5.467, "b": 5.778, "c": 9.489, "beta": 124.11}, "sites": [["Bi", "4e", 0.2367, 0.0657, 0.7298], ["Mg", "2a", 0, 0, 0], ["Pd", "2d", 0.5, 0, 0.5], ["O", "4e", 0.1633, 0.0389, 0.2562], ["O", "4e", 0.2103, 0.6817, 0.0243], ["O", "4e", 0.3505, 0.223, 0.0604]], "relaxed_in": "r²SCAN", "starting_structure": "a calculated one from the Alexandria database"}, "ground_state": {"method": "r²SCAN", "program": "dft", "energy_above_hull_meV_per_atom": 23, "magnetic_order": "none"}, "notes_on_the_results": {"notes": ["The direction of the lowest principal value lies along b.", "The conductivity would be 5% higher without four-phonon scattering, and unchanged in the relaxation-time approximation.", "Our own correction for the longest sound waves, which phono3py's mesh samples poorly, gives 16% of the conductivity.", "The grains' walls are taken to scatter every phonon. The conductivity in grains includes 0.46 W/(m K) of tunnelling, which was calculated again with the walls' scattering added to the modes' widths. The values by axis within one grain include tunnelling.", "Tunnelling isn't calculated again for the mean values without four-phonon scattering and with one isotope of each element, but is held at 0.46 W/(m K).", "By the fitted force constants, the lowest optical mode at Γ is 65 cm⁻¹, with 96% of its kinetic energy on Bi; and the lowest mode of the waves that double the cell, at q = (0, 0, 1/2), is 54 cm⁻¹, with 80% of its kinetic energy on Bi. A mode can be low because its atoms are heavy, so these shares needn't show which atom is held most loosely.", "A separate calculation of its harmonic spectrum, by frozen waves, found no imaginary mode at its own wavevectors."]}, "run_times": {"this_property": ["Drawing of randomly displaced supercells: 2 s on 4 vCPUs (Intel Xeon).", "r²SCAN single point, 74 runs: from 10 s (60 atoms, 9 k-points) to 55 s (100 atoms, 2×2×2 k-mesh) on 16 vCPUs, summing to 34 min.", "r²SCAN DFPT permittivity and Born charges with their ground state (20 atoms, 96 k-points, further k-points of its own for the field's response): 77 s on 16 vCPUs (Intel Xeon).", "phono3py and FourPhonon, phonon Boltzmann transport with three-phonon scattering and randomly sampled four-phonon processes, after a fit of force constants to given forces (20 atoms, 315 three-phonon q-points): 4.2 min on 16 vCPUs (Intel Xeon).", "Together these used 11 vCPU-hours."]}}